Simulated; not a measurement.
{"formula": "GeO2", "crystal": "rutile GeO2", "space_group": "P4_2/mnm", "property": "the lattice thermal conductivity of a pure crystal", "method": {"programs": "VASP 6.6.1 for the forces, phono3py 4.13 for three-phonon scattering and the Boltzmann equation, FourPhonon 1.3 for four-phonon scattering, and our own scripts for the sum over the three lowest branches, isotope scattering (by Tamura's formula), relaxations and force constants", "steps": ["The pure crystal was relaxed in each method, at 0 K and with no thermal expansion. HSE06's was relaxed in r²SCAN with the hybrid's change in the forces and stress added, as found in a supercell of 72 atoms.", "Its harmonic force constants come from moving each atom by ±0.02 Å, in r²SCAN in a supercell of 192 atoms. HSE06's and PBEsol's are those, plus the method's own difference from r²SCAN in 72 atoms. Each supercell has one k-point, away from Γ, and a cutoff of 420 eV. The host's Ge has its d shell in the PAW core. The dipoles' long-range part has VASP's Born charges in PBEsol, and the electronic permittivity in r²SCAN from our DFT code. It's multiplied by 1.07 in HSE06 and 0.89 in PBEsol, as fitted to their distant force constants.", "Its third- and fourth-order constants were fitted to the forces in small, randomly shaken supercells, in r²SCAN and in PBEsol. HSE06 has no fit of its own. It takes r²SCAN's, with the third order multiplied by 0.98, the ratio of the two methods' cubic forces in one shaken supercell.", "The conductivity is the lattice's alone, with three-phonon, four-phonon and natural isotope scattering, and is a mean over directions unless one is named. Relaxation times were summed over a mesh of 5,625 wavevectors, except in the three lowest branches, which our own script summed over 6,000 distinct ones that crowd towards Γ. There the three- and four-phonon rates are interpolated, with the three-phonon ones near Γ calculated on meshes two and four times as fine. For longer waves than were calculated, both are taken to fall as the square of the frequency. What the full solution of the Boltzmann equation adds to the relaxation times' result was taken from a mesh of 1,053 wavevectors, and the tunnelling between branches was added."], "known_error": "Against measurements on 12 pure diamond, zincblende and wurtzite crystals at 300 K, the conductivity is typically off by 6% in r²SCAN, 7% in HSE06 and 8% in PBEsol, and ten are within 20% in every method. CdTe and ZnTe are 22 to 64% too high, though those samples conduct about a quarter less than handbooks give. No oxide, and no other structure, was among them. "}, "results": {"r²SCAN": {"mean_conductivity_W_per_m_K": {"200 K": 94.8, "300 K": 53.2, "400 K": 36.8, "600 K": 22.9}, "at_300_K_W_per_m_K": {"across c": 44.8, "along c": 69.9, "with no isotope scattering": 56.6, "with boundaries that limit free paths to 20 nm": 15.3, "with boundaries that limit free paths to 100 nm": 28.5, "with boundaries that limit free paths to 1000 nm": 43.2}, "below_which_10_50_and_90_percent_of_the_heat_is_carried_by_relaxation_times_at_300_K": {"frequency_THz": [0.91, 4.1, 9.7], "free_path_nm": [10, 68, 1600]}, "highest_phonon_THz": 26.4, "the_three_speeds_of_sound_averaged_over_directions_km_per_s": [4.49, 5.64, 9.1]}, "HSE06": {"mean_conductivity_W_per_m_K": {"200 K": 91.6, "300 K": 51.7, "400 K": 35.8, "600 K": 22.4}, "at_300_K_W_per_m_K": {"across c": 43.1, "along c": 68.7, "with no isotope scattering": 54.7, "with boundaries that limit free paths to 20 nm": 15.3, "with boundaries that limit free paths to 100 nm": 27.9, "with boundaries that limit free paths to 1000 nm": 42.1}, "below_which_10_50_and_90_percent_of_the_heat_is_carried_by_relaxation_times_at_300_K": {"frequency_THz": [0.93, 4.1, 9.9], "free_path_nm": [9.5, 66, 1600]}, "highest_phonon_THz": 26.5, "the_three_speeds_of_sound_averaged_over_directions_km_per_s": [4.49, 5.61, 9.08]}, "PBEsol": {"mean_conductivity_W_per_m_K": {"200 K": 78.8, "300 K": 44.9, "400 K": 31.2, "600 K": 19.5}, "at_300_K_W_per_m_K": {"across c": 37.7, "along c": 59.1, "with no isotope scattering": 47.5, "with boundaries that limit free paths to 20 nm": 13.9, "with boundaries that limit free paths to 100 nm": 25.1, "with boundaries that limit free paths to 1000 nm": 37.1}, "below_which_10_50_and_90_percent_of_the_heat_is_carried_by_relaxation_times_at_300_K": {"frequency_THz": [0.85, 4.0, 9.1], "free_path_nm": [8.9, 59, 1400]}, "highest_phonon_THz": 24.9, "the_three_speeds_of_sound_averaged_over_directions_km_per_s": [4.2, 5.38, 8.66]}}, "agreement": "Beside r²SCAN's mean conductivity at 300 K, HSE06's is 2.9% lower and PBEsol's is 16% lower. Both take part of their force constants from r²SCAN, so the three aren't independent.", "structure": {"cell_in_Å": {"r²SCAN": {"a": 4.421, "c": 2.888}, "HSE06": {"a": 4.417, "c": 2.879}, "PBEsol": {"a": 4.449, "c": 2.909}}, "sites_in_r²SCAN": [["Ge", "2a", 0.0, 0.0, 0.0], ["O", "4f", 0.3057, 0.3057, 0.0]], "starting_structure": "a measured one from the Crystallography Open Database"}, "run_times": ["r²SCAN relaxation of the host in VASP (6 atoms): 138 s on 16 vCPUs (AMD EPYC).", "r²SCAN single point of the host's supercell in VASP, 23 runs (72 to 192 atoms): 32 to 597 s each on 32 vCPUs (AMD EPYC, Intel Xeon).", "r²SCAN force constants of the host in VASP, 6 runs (192 atoms): 1,203 to 1,628 s each on 32 vCPUs (AMD EPYC, Intel Xeon).", "the choice of shaken supercells: 4 s on 4 vCPUs (Intel Xeon).", "r²SCAN forces in a shaken supercell of the host in VASP, 54 runs (18 to 30 atoms): 48 to 221 s each on 16 vCPUs (AMD EPYC, Intel Xeon).", "PBEsol relaxation of the host in VASP (6 atoms): 59 s on 16 vCPUs (AMD EPYC).", "PBEsol Born charges of the host in VASP (6 atoms): 24 s on 32 vCPUs (AMD EPYC).", "the fit of the host's anharmonic force constants, 2 runs: 6 s each on 16 vCPUs (AMD EPYC).", "three-phonon and isotope scattering in phono3py, 3 runs: 358 to 584 s each on 16 vCPUs (AMD EPYC, Intel Xeon).", "four-phonon scattering in FourPhonon, 12 runs: 25 to 40 s each on 16 vCPUs (AMD EPYC, Intel Xeon).", "three-phonon scattering near Γ, on finer meshes, in phono3py, 21 runs: 154 to 352 s each on 16 vCPUs (AMD EPYC, Intel Xeon).", "the pure crystal's Boltzmann equation in phono3py, 3 runs: 90 to 116 s each on 16 vCPUs (AMD EPYC, Intel Xeon).", "HSE06 single point of the host's supercell in VASP, 20 runs (72 atoms): 129 to 276 s each on 32 vCPUs (AMD EPYC, Intel Xeon).", "r²SCAN relaxation of the host, with the hybrid's change in its forces and stress added, in VASP, 2 runs (6 atoms): 61 to 130 s each on 16 vCPUs (AMD EPYC).", "HSE06 force constants of the host in VASP, 6 runs (72 atoms): 590 to 1,072 s each on 32 vCPUs (AMD EPYC, Intel Xeon).", "r²SCAN force constants of the host in VASP, 6 runs (72 atoms): 240 to 401 s each on 16 vCPUs (AMD EPYC, Intel Xeon).", "PBEsol single point of the host's supercell in VASP, 3 runs (72 atoms): 18 to 25 s each on 32 vCPUs (AMD EPYC, Intel Xeon).", "PBEsol force constants of the host in VASP, 6 runs (72 atoms): 107 to 153 s each on 16 vCPUs (AMD EPYC, Intel Xeon).", "PBEsol forces in a shaken supercell of the host in VASP, 54 runs (18 to 30 atoms): 25 to 239 s each on 16 vCPUs (AMD EPYC, Intel Xeon)."]}